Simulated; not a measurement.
{"property": "migration barrier of a dopant or an impurity", "host": "Al2O3", "host_structure": "θ-phase", "guest": "Fe", "defect": "interstitial Fe", "charge": 3, "unpaired_electrons": 5, "choice_of_charge": "A rough first look in r²SCAN tried the charges +3, +2, +1 and 0. This one was taken as the lowest of those over part of the gap. It needn't be the stable one at a given Fermi level.", "definition": "The highest point of the lowest path that was found on which the guest can travel without end in at least one direction, counted from the defect's lowest form (a form is a relaxed local minimum), at a fixed charge and spin. As for diffusion in equilibrium, the path needn't pass through that form, though a guest that starts there has to get out of it first. The guest may take a host atom's site while that atom stays beside it (within 3.3 Å for the lowest form, unless the path has a lower one, and about 4.7 Å on the way, or 0.3 Å more in the larger cell). It leaves out the energy to form the defect, and any trapping at others.", "method": "Plane-wave PAW DFT in our DFT code, on the host's r²SCAN lattice, with the supercell fixed and all atoms free. Forms were relaxed from many starts and joined by climbing-image elastic bands, in r²SCAN at 420 eV, in 100 sites with one mean-value k-point. The search then went on from its low forms and hops in 240 sites with the Γ point. In all it took 225 relaxations and 216 bands in r²SCAN. r²SCAN's barrier is from single points on the deciding structures, at 520 eV with one mean-value k-point. HSE06's adds to each of those the change from r²SCAN to HSE06 in the 100-site cell, where both relaxed the forms and the bands. HSE06 had no search of its own. The number of unpaired electrons was held, and a path on which it changes could be lower. A charged cell has a uniform background, and no correction, which would nearly cancel in a barrier. There is no zero-point, thermal, spin–orbit or added dispersion term.", "known_errors": "Against measured barriers of interstitials, r²SCAN missed 13 in covalent semiconductors, mostly silicon, by 0.11 eV on average (at worst 0.75 too low); 5 of H, Li and He in TiO₂, SnO₂ and In₂O₃ by 0.42 eV on average (at worst 1.15 too low); and 10 loosely measured ones, most in nitrides, by 0.43 eV on average (at worst 1.15 too low). HSE06 did about as well. None was of a halogen or in HfO₂, ZrO₂ or Al₂O₃, and a measured barrier can include trapping or be along a harder direction. The search can miss a lower form or path. A second one, with other random starts and twice the effort, moved 3 of 97 barriers by over 0.1 eV. VASP, on the same structures, came within 0.02 eV of 18 r²SCAN barriers of closed-shell defects in hosts with a gap, on average, and 0.11 at worst.", "migration_barrier_eV": {"r2SCAN": 0.63, "HSE06": 0.55}, "r2SCAN_barrier_is_for_travel": "along [0 1 0]", "directions": {"about": "These are r²SCAN's as relaxed, and those by extent count from form A. Directions and planes are in the conventional cell, and stand for their equivalents, which together may span more dimensions than one path does. All but the lowest had a lighter search, and so are upper bounds.", "r2SCAN_barriers_by_extent_of_travel_eV": {"along [0 1 0]": 0.63, "within the (1 0 0) plane": 1.25, "in all three dimensions": 1.35}}, "path": {"about": "Structures and energies here are r²SCAN's as relaxed, before the final single points, and energies count from form A. A letter stands for all of a form's copies by symmetry, and a hop may be taken either way. Up to five of the lowest forms are listed, with those on the path. Other atoms than those named may lie well off their sites.", "forms": {"A": {"r2SCAN_energy_eV": 0.0, "is": "Fe 0.7 Å from a site of Al, with a displaced Al atom 2.5 Å from it. Nearest to the guest are 3 O at 1.83 to 1.90 Å and 1 O at 2.19 Å."}, "B": {"r2SCAN_energy_eV": 0.15, "is": "Fe between the sites, with a displaced Al atom 2.6 Å from it. Nearest to the guest are 4 O at 1.78 to 1.98 Å."}, "C": {"r2SCAN_energy_eV": 0.18, "is": "Fe between the sites. Nearest to the guest are 4 O at 1.80 to 1.90 Å."}, "D": {"r2SCAN_energy_eV": 0.26, "is": "Fe between the sites, with a displaced Al atom 2.6 Å from it. Nearest to the guest are 5 O at 1.80 to 2.21 Å."}, "E": {"r2SCAN_energy_eV": 0.29, "is": "Fe on a site of Al, with a displaced Al atom 3.0 Å from it. Nearest to the guest are 4 O at 1.81 to 1.94 Å."}, "F": {"r2SCAN_energy_eV": 0.36, "is": "Fe between the sites. Nearest to the guest are 4 O at 1.92 to 1.98 Å and 2 O at 2.26 Å."}}, "hops": [{"hop": 1, "between": ["C", "D"], "largest_moves": "Fe by 1.0 Å", "r2SCAN_energies_along_it_eV": [0.18, 0.27, 0.37, 0.31, 0.26]}, {"hop": 2, "between": ["D", "F"], "largest_moves": "Al by 1.1 Å and Fe by 0.6 Å", "r2SCAN_energies_along_it_eV": [0.26, 0.63, 0.54, 0.41, 0.36], "is_the_highest": true}], "a_sequence_of_hops_that_repeats": [1, 2, 2, 1], "at_the_highest_saddle": "Nearest to the guest are 5 O at 1.84 to 2.03 Å.", "r2SCAN_top_of_the_lowest_path_found_that_passes_through_A_as_relaxed_eV": 2.11}, "r2SCAN_as_relaxed_by_sites_in_the_supercell_eV": {"100": 0.78, "240": 0.63, "100, for the larger cell's form and saddle": 0.78}, "structures": {"about": "The cells are the host's r²SCAN ones. The atoms are those within 4.5 Å of the guest, in Å from it, as r²SCAN relaxed them. The saddle needn't lie beside the lowest form.", "space_group": "C2/m (12)", "conventional_cell_ang": [[11.807, 0.0, 0.0], [0.0, 2.909, 0.0], [-1.365, 0.0, 5.451]], "supercell_ang": [[2.729, 8.728, -10.903], [2.729, -8.728, -10.903], [-13.171, 0.0, 5.451]], "lowest_form": ["Fe 0.00 0.00 0.00", "O -1.53 0.00 -1.00", "O 0.29 -1.62 0.94", "O 0.29 1.62 0.94", "O 2.18 0.00 0.18", "O 0.90 -1.40 -1.74", "O 0.90 1.40 -1.74", "O -1.75 0.00 1.69", "Al 1.98 0.00 -1.53", "Al -0.99 -1.53 2.19", "Al -0.99 1.53 2.19", "Al 2.20 -1.47 1.50", "Al 2.20 1.47 1.50", "Al 0.50 -2.97 -0.50", "Al 0.50 2.97 -0.50", "Al -2.39 -1.52 -1.22", "Al -2.39 1.52 -1.22", "O 1.83 0.00 2.61", "O -1.32 -2.88 -0.89", "O -1.32 2.88 -0.89", "O 2.32 -2.87 0.09", "O 2.32 2.87 0.09", "O -0.58 0.00 -3.67", "Al 0.33 -1.47 -3.45", "Al 0.33 1.47 -3.45", "O -3.56 -1.48 0.10", "O -3.56 1.48 0.10", "Al -3.66 0.00 1.41", "O -1.92 -2.94 1.81", "O -1.92 2.95 1.81", "O -0.55 -1.46 3.85", "O -0.55 1.46 3.85", "O 3.22 0.00 -2.78", "O -2.74 -1.47 -2.91", "O -2.74 1.47 -2.91", "O 1.88 -2.92 2.61", "O 1.88 2.92 2.61", "O 0.34 -4.37 0.84", "O 0.34 4.37 0.84"], "highest_saddle": ["Fe 0.00 0.00 0.00", "O -0.38 1.12 1.41", "O -1.81 -0.31 -0.47", "O -0.19 -1.61 1.20", "O 0.69 1.05 -1.58", "O 1.99 -0.20 0.35", "O 0.77 -1.73 -1.58", "Al 1.71 -1.88 -0.11", "Al 2.19 1.30 -0.67", "Al -2.24 1.21 0.85", "Al -0.42 -0.34 2.77", "Al -2.10 -1.85 0.76", "Al 0.99 -0.37 -2.88", "O -2.28 -0.36 2.08", "O -1.82 2.55 -0.39", "Al -2.24 -0.35 -2.22", "O 1.42 -0.34 3.02", "O 2.08 2.61 0.43", "O -0.86 -0.35 -3.35", "O 2.87 -0.26 -2.35", "O -1.77 -3.25 -0.40", "Al -0.42 2.58 2.74", "Al 0.89 2.58 -2.82", "Al 3.87 -0.34 0.88", "Al -2.21 2.56 -2.10", "O 2.03 -3.42 0.50", "O -2.29 2.59 2.12", "O -0.74 1.11 3.88", "Al 1.02 3.97 0.14", "O -3.14 1.12 -2.42", "O -3.98 1.10 0.41", "O 4.03 1.10 -0.41", "O 3.78 -1.81 -0.38", "O 1.42 2.57 3.03", "Al 2.35 1.11 3.33", "O -0.28 3.99 1.37", "O -0.90 2.52 -3.35", "O -0.71 -1.82 3.83", "O 0.66 3.95 -1.59", "O 2.82 2.41 -2.22", "O -3.91 -1.80 0.40", "O -3.12 -1.82 -2.41", "Al -0.41 -3.32 2.77", "O 1.12 1.11 -4.09", "O 3.69 1.11 2.11", "Al 0.95 -3.29 -2.76", "O -2.21 -3.23 2.11", "Al -2.17 -3.26 -2.10", "Al 2.34 -1.80 3.36"]}, "warnings_in_any_run_including_those_set_aside": {"cutoff_below_recommended": "The cutoff of 420 eV is below the recommended 500 eV.", "changed_orbitals": "An atom's p, d or f electrons moved to other orbitals or atoms between two SCF runs.", "changed_spin": "The magnetic moment of an atom or the cell changed by 0.3 Bohr magnetons between two SCF runs.", "neb_electronic_states": "The barrier may be based on energies from two different electronic states.", "neb_end_point": "The last end point is at least 0.382 eV higher than another geometry on the same side of the energy maximum, so the barrier from this end point is underestimated."}, "run_times": ["a first look at one charge, with several r²SCAN relaxations side by side, in our DFT code (101 atoms): 479 s on 16 vCPUs (AMD EPYC).", "a stretch of the search, which is many r²SCAN relaxations and elastic bands, in our DFT code, 5 runs (101 to 241 atoms): 954 to 6,158 s each on 16 vCPUs (AMD EPYC).", "r²SCAN single point, in our DFT code, 2 runs (101 atoms): 23 to 27 s each on 16 vCPUs (AMD EPYC).", "r²SCAN single point, at the higher cutoff and on the finer mesh, in our DFT code, 4 runs (241 atoms): 70 to 94 s each on 16 vCPUs (AMD EPYC).", "relaxations in r²SCAN and then in HSE06, in our DFT code, 3 runs (101 atoms): 130 to 168 s each on 16 vCPUs (AMD EPYC).", "elastic bands in r²SCAN and then in HSE06, with their ends' relaxations, in our DFT code (101 atoms): 472 s on 16 vCPUs (AMD EPYC).", "HSE06 single point, in our DFT code (101 atoms): 81 s on 16 vCPUs (AMD EPYC)."]}